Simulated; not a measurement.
{"formula": "GaF3", "space_group": "Pnma", "property": "effective masses", "method": {"name": "r²SCAN without spin–orbit coupling or phonons, as the bare bands' conductivity masses, averaged over each edge's carriers at 300 K", "program": "The DFT code and BoltzTraP2 26.3.1", "known_error": "We have no test on bands as narrow as its holes', whose masses depend strongly on the functional, and whose real carriers often hop as small polarons, while in our tests the electrons' masses of 12 semiconductors were 8% off HSE06's."}, "notes": ["A carrier's mass is the harmonic mean over directions.", "The distance to the next band is the least at one k-point, among the states within 0.1 eV of the edge.", "The remaining notes are on the crystal's structure and ground state.", "The gap of a halide in r²SCAN is typically 25 to 35% too narrow, by our tests."], "values": {"electron_mass_mₑ": 0.51, "electron_masses_by_direction_mₑ": {"along a": 0.5, "along b": 0.51, "along c": 0.53}, "electron_density_of_states_mass_mₑ": 0.51, "effective_density_of_conduction_states_at_300_K_per_cm3": 9.1e+18, "conduction_bottom_at": "Γ", "distance_to_the_next_conduction_band_eV": 2.55, "hole_mass_mₑ": 10, "hole_masses_by_direction_mₑ": {"along b": 9.2, "along a": 9.4, "along c": 13}, "hole_density_of_states_mass_mₑ": 17, "effective_density_of_valence_states_at_300_K_per_cm3": 1.7e+21, "valence_top_at": "Γ", "distance_to_the_next_valence_band_eV": 0.0}, "structure": {"cell": {"a": 5.217, "b": 7.247, "c": 5.004}, "sites": [["Ga", "4a", 0, 0, 0], ["F", "4c", 0.0214, 0.25, 0.106], ["F", "8d", 0.1989, 0.0524, 0.6941]], "relaxed_in": "r²SCAN", "starting_structure": "a calculated one from the Open Quantum Materials Database"}, "ground_state": {"method": "r²SCAN", "program": "dft", "energy_above_hull_meV_per_atom": 0, "magnetic_order": "none"}, "notes_on_the_results": {"notes": ["The remaining notes are on the crystal's structure and ground state.", "The crystal's relaxation began in space group Pna2_1 with 16 atoms in the primitive cell, and ended within 0.03 Å of the higher symmetry of space group Pnma."]}, "run_times": {"this_property": ["r²SCAN single point with band energies (16 atoms, 72 k-points, bands at 60 k-points): 22 s on 4 vCPUs (Intel Xeon).", "r²SCAN single point with band energies, 5 runs (16 atoms, 72 k-points): from 6 s (bands at 81 k-points) to 20 s (bands at 320 k-points) on 16 vCPUs, summing to 58 s.", "BoltzTraP2, band interpolation and Boltzmann transport (16 atoms, 13 bands, 633 irreducible k-points): 32 s on 4 vCPUs (AMD EPYC).", "Together these used 19 vCPU-minutes."]}}